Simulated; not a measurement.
{"formula": "PdSeICl", "space_group": "P-1", "property": "band gap", "method": {"name": "HSE06, without phonons or spin–orbit coupling, but for the values that name the coupling", "program": "dft", "known_error": "We have no test on such crystals, and in our tests on nine compounds of Pd, Pt or Ir without moments, none an oxide, fluoride or chloride, HSE06 missed the measured gap by 0.3 eV on average, either way."}, "notes": ["HSE06's band edges were sought on its k-mesh, at points where the ground state's bands lie at or near their edges, and where its own levels pointed to a narrower gap. So a place that symmetry doesn't fix is usually taken from those bands, and is only rough.", "The change that spin–orbit coupling makes to the gap is from HSE06 made self-consistent with it.", "Coordinates of k are in the reciprocal axes of the conventional cell."], "caution": "The crystal's structure or ground state is in some doubt; see the notes after the results.", "structure": {"cell": {"a": 4.111, "b": 6.599, "c": 8.778, "alpha": 113.87, "beta": 93.08, "gamma": 98.61}, "sites": [["Pd", "2i", 0.2385, 0.2525, 0.5038], ["Se", "2i", 0.3556, 0.6559, 0.6573], ["I", "2i", 0.2883, 0.2856, 0.0731], ["Cl", "2i", 0.1271, 0.8535, 0.3211]], "relaxed_in": "r²SCAN+rVV10", "starting_structure": "a calculated one, made by putting other elements into a structure from the Materials Project or the Crystallography Open Database and relaxing it with the learned potential PET-OMat"}, "values": {"band_gap_eV": 1.39, "gap_type": "indirect", "valence_top_at": "near k = (−0.09, 0.07, 0.12)", "conduction_bottom_at": "zone-boundary point k = (0.5, −0.5, 0)", "least_direct_gap_eV": 1.55, "least_direct_gap_at": "zone-boundary point k = (0.5, −0.5, 0)", "band_gap_with_spin_orbit_eV": 1.36, "least_direct_gap_with_spin_orbit_eV": 1.56}, "ground_state": {"method": "r²SCAN+rVV10", "program": "dft", "energy_above_hull_meV_per_atom": 31, "band_gap_eV": 0.73, "band_gap_with_spin_orbit_eV": 0.69, "magnetic_order": "none"}, "notes_on_the_results": {"notes": ["The remaining notes are on the crystal's structure and ground state.", "The crystal's relaxation moved far from the starting structure."]}, "run_times": {"this_property": ["HSE06 single point with band energies, 2 runs (8 atoms): 7 s (24 k-points, bands at 3 k-points) and 24 s (72 k-points, bands at 10 k-points) on 16 vCPUs (AMD EPYC).", "HSE06+SOC single point with band energies (8 atoms, 24 k-points, bands at 3 k-points): 2.1 min on 16 vCPUs (Intel Xeon).", "Together these used 42 vCPU-minutes."]}}